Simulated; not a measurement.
{"formula": "CsRb2AgF4", "space_group": "Cmcm", "property": "band gap", "method": {"name": "HSE06, without phonons or spin–orbit coupling, but for the values that name the coupling", "program": "dft"}, "notes": ["The change that spin–orbit coupling makes to the gap is from HSE06 made self-consistent with it.", "Coordinates of k are in the reciprocal axes of the conventional cell."], "structure": {"cell": {"a": 4.001, "b": 13.349, "c": 13.544}, "sites": [["Cs", "4c", 0, 0.1163, 0.25], ["Rb", "8f", 0, 0.3701, 0.0461], ["Ag", "4c", 0, 0.8533, 0.25], ["F", "4a", 0, 0, 0], ["F", "4c", 0, 0.4416, 0.25], ["F", "8f", 0, 0.2629, 0.6258]], "relaxed_in": "r²SCAN", "starting_structure": "a calculated one from the Alexandria database"}, "values": {"band_gap_eV": 4.68, "gap_type": "direct", "valence_top_at": "Γ", "conduction_bottom_at": "Γ", "least_direct_gap_eV": 4.68, "band_gap_with_spin_orbit_eV": 4.58, "least_direct_gap_with_spin_orbit_eV": 4.58}, "ground_state": {"method": "r²SCAN", "program": "dft", "energy_above_hull_meV_per_atom": 44, "band_gap_eV": 3.31, "magnetic_order": "none"}, "notes_on_the_results": {"notes": ["The valence bands are as high at the zone-boundary point k = (0, 1, 0), to within 0.01 eV."], "on_the_method": {"known_error": "In our tests on ten ionic halides to which it gave 4 to 6 eV, HSE06 was 1.1 to 2.6 eV narrower than the measured band gap."}}, "run_times": {"this_property": ["HSE06 single point with band energies, 2 runs (16 atoms): 12 s (12 k-points, bands at 3 k-points) and 28 s (20 k-points, bands at 4 k-points) on 16 vCPUs (Intel Xeon).", "r²SCAN+SOC single point with band energies (16 atoms, 20 k-points, with a search for the band edges over many further k-points): 13 s on 16 vCPUs (Intel Xeon).", "HSE06+SOC single point (16 atoms, 12 k-points): 78 s on 16 vCPUs (Intel Xeon).", "Together these used 35 vCPU-minutes."]}}